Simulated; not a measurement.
{"formula": "C28H32CdN2O4P2S4", "space_group": "P-1", "property": "electric field gradients and quadrupole couplings", "method": {"name": "r²SCAN+rVV10", "program": "dft", "known_error": "In our tests on 74 crystals, 83 quadrupole couplings of various elements lay typically 10% from the measured ones, and within 25% four times in five, though small ones can be far off."}, "notes": ["The gradients are for atoms at rest. Vzz is the tensor's principal value of largest size. A coupling is the size of eQVzz/h, for the isotope's tabulated quadrupole moment Q (Stone, IAEA, INDC(NDS)-0833, 2021). A site's number counts its element's sites in the structure's order.", "Our tests had no ²H, and no ¹⁴N in a molecule. Where water or a CH₃, NH₃ or NH₄ group turns, a measured coupling is an average, and can be far smaller.", "The remaining notes are on the crystal's structure and ground state.", "The gap in r²SCAN+rVV10 is typically 20 to 30% too narrow, by our tests."], "caution": "Some of these results are doubtful; see the notes after them.", "structure": {"cell": {"a": 7.952, "b": 9.931, "c": 10.213, "alpha": 92.29, "beta": 99.37, "gamma": 100.58}, "sites": [["N", "2i", 0.2241, 0.0077, 0.1915], ["H", "2i", 0.0087, 0.9071, 0.3776], ["H", "2i", 0.0971, 0.8211, 0.5978], ["H", "2i", 0.0613, 0.5327, 0.1739], ["H", "2i", 0.1271, 0.6097, 0.339], ["H", "2i", 0.1992, 0.2008, 0.2555], ["H", "2i", 0.2148, 0.6394, 1.0079], ["H", "2i", 0.2372, 0.6372, 0.8392], ["H", "2i", 0.2663, 0.5162, 0.2664], ["H", "2i", 0.3301, 0.5228, 0.9451], ["H", "2i", 0.2656, 0.8145, 0.1446], ["H", "2i", 0.3089, 0.536, 0.5034], ["H", "2i", 0.387, 0.2048, 0.4729], ["H", "2i", 0.3924, 0.4521, 0.7231], ["H", "2i", 0.4425, 0.2824, 0.0981], ["H", "2i", 0.4468, 0.8371, 0.9678], ["H", "2i", 0.4624, 0.8014, 0.3524], ["Cd", "1a", 0, 0, 0], ["C", "2i", 0.0084, 0.2384, 0.4743], ["C", "2i", 0.0588, 0.191, 0.5969], ["C", "2i", 0.0987, 0.3626, 0.439], ["C", "2i", 0.1314, 0.5219, 0.2724], ["C", "2i", 0.1979, 0.2671, 0.6883], ["C", "2i", 0.2604, 0.1142, 0.2822], ["C", "2i", 0.2381, 0.4395, 0.5287], ["C", "2i", 0.2855, 0.3916, 0.6531], ["C", "2i", 0.3038, 0.6266, 0.9395], ["C", "2i", 0.2974, 0.8994, 0.2198], ["C", "2i", 0.3673, 0.1155, 0.4038], ["C", "2i", 0.4065, 0.8923, 0.3385], ["C", "2i", 0.4432, 0.0019, 0.4355], ["C", "2i", 0.4692, 0.7318, 0.9708], ["P", "2i", 0.248, 0.2045, 0.8499], ["O", "2i", 0.0436, 0.3974, 0.3152], ["O", "2i", 0.4448, 0.2855, 0.8954], ["S", "2i", 0.1001, 0.2657, 0.9745], ["S", "2i", 0.2321, 0.001, 0.8344]], "relaxed_in": "r²SCAN+rVV10", "starting_structure": "a measured one from the Crystallography Open Database"}, "values": {"sites": {"N": {"Vzz_1e21_V_per_m2": -7.65, "asymmetry": 0.27, "Vzz_axis": "at 59° to its shortest bond (to C)", "isotope": "14N", "quadrupole_coupling_size_MHz": 3.78, "highest_NQR_line_MHz": 3.09}, "H1": {"Vzz_1e21_V_per_m2": 2.83, "asymmetry": 0.06, "isotope": "2H", "quadrupole_coupling_size_MHz": 0.195, "highest_NQR_line_MHz": 0.149}, "H2": {"Vzz_1e21_V_per_m2": 2.8, "asymmetry": 0.07, "isotope": "2H", "quadrupole_coupling_size_MHz": 0.194, "highest_NQR_line_MHz": 0.149}, "H3": {"Vzz_1e21_V_per_m2": 2.73, "asymmetry": 0.1, "isotope": "2H", "quadrupole_coupling_size_MHz": 0.189, "highest_NQR_line_MHz": 0.147}, "H4": {"Vzz_1e21_V_per_m2": 2.67, "asymmetry": 0.08, "isotope": "2H", "quadrupole_coupling_size_MHz": 0.185, "highest_NQR_line_MHz": 0.142}, "H5": {"Vzz_1e21_V_per_m2": 2.74, "asymmetry": 0.08, "isotope": "2H", "quadrupole_coupling_size_MHz": 0.19, "highest_NQR_line_MHz": 0.146}, "H6": {"Vzz_1e21_V_per_m2": 2.81, "asymmetry": 0.04, "isotope": "2H", "quadrupole_coupling_size_MHz": 0.194, "highest_NQR_line_MHz": 0.147}, "H7": {"Vzz_1e21_V_per_m2": 2.75, "asymmetry": 0.03, "isotope": "2H", "quadrupole_coupling_size_MHz": 0.19, "highest_NQR_line_MHz": 0.144}, "H8": {"Vzz_1e21_V_per_m2": 2.7, "asymmetry": 0.09, "isotope": "2H", "quadrupole_coupling_size_MHz": 0.186, "highest_NQR_line_MHz": 0.144}, "H9": {"Vzz_1e21_V_per_m2": 2.79, "asymmetry": 0.02, "isotope": "2H", "quadrupole_coupling_size_MHz": 0.193, "highest_NQR_line_MHz": 0.146}, "H10": {"Vzz_1e21_V_per_m2": 2.84, "asymmetry": 0.08, "isotope": "2H", "quadrupole_coupling_size_MHz": 0.196, "highest_NQR_line_MHz": 0.151}, "H11": {"Vzz_1e21_V_per_m2": 2.93, "asymmetry": 0.09, "isotope": "2H", "quadrupole_coupling_size_MHz": 0.203, "highest_NQR_line_MHz": 0.156}, "H12": {"Vzz_1e21_V_per_m2": 2.89, "asymmetry": 0.07, "isotope": "2H", "quadrupole_coupling_size_MHz": 0.199, "highest_NQR_line_MHz": 0.153}, "H13": {"Vzz_1e21_V_per_m2": 2.88, "asymmetry": 0.06, "isotope": "2H", "quadrupole_coupling_size_MHz": 0.199, "highest_NQR_line_MHz": 0.152}, "H14": {"Vzz_1e21_V_per_m2": 2.64, "asymmetry": 0.08, "isotope": "2H", "quadrupole_coupling_size_MHz": 0.182, "highest_NQR_line_MHz": 0.14}, "H15": {"Vzz_1e21_V_per_m2": 2.6, "asymmetry": 0.07, "isotope": "2H", "quadrupole_coupling_size_MHz": 0.18, "highest_NQR_line_MHz": 0.138}, "H16": {"Vzz_1e21_V_per_m2": 2.9, "asymmetry": 0.07, "isotope": "2H", "quadrupole_coupling_size_MHz": 0.2, "highest_NQR_line_MHz": 0.154}, "Cd": {"Vzz_1e21_V_per_m2": 3.12, "asymmetry": 0.35}, "C1": {"Vzz_1e21_V_per_m2": 2.3, "asymmetry": 0.29}, "C2": {"Vzz_1e21_V_per_m2": 3.22, "asymmetry": 0.12}, "C3": {"Vzz_1e21_V_per_m2": -3.6, "asymmetry": 0.05}, "C4": {"Vzz_1e21_V_per_m2": 4.63, "asymmetry": 0.16}, "C5": {"Vzz_1e21_V_per_m2": 1.58, "asymmetry": 0.72}, "C6": {"Vzz_1e21_V_per_m2": 3.14, "asymmetry": 0.7}, "C7": {"Vzz_1e21_V_per_m2": 1.84, "asymmetry": 0.22}, "C8": {"Vzz_1e21_V_per_m2": 3.05, "asymmetry": 0.06}, "C9": {"Vzz_1e21_V_per_m2": 0.69, "asymmetry": 0.24}, "C10": {"Vzz_1e21_V_per_m2": 3.18, "asymmetry": 0.7}, "C11": {"Vzz_1e21_V_per_m2": 2.82, "asymmetry": 0.09}, "C12": {"Vzz_1e21_V_per_m2": 2.82, "asymmetry": 0.11}, "C13": {"Vzz_1e21_V_per_m2": 3.28, "asymmetry": 0.36}, "C14": {"Vzz_1e21_V_per_m2": 5.23, "asymmetry": 0.11}, "P": {"Vzz_1e21_V_per_m2": 4.61, "asymmetry": 0.47}, "O1": {"Vzz_1e21_V_per_m2": 17.1, "asymmetry": 0.64, "isotope": "17O", "quadrupole_coupling_size_MHz": 10.6, "highest_NQR_line_MHz": 2.98}, "O2": {"Vzz_1e21_V_per_m2": 14.7, "asymmetry": 0.81, "isotope": "17O", "quadrupole_coupling_size_MHz": 9.09, "highest_NQR_line_MHz": 2.48}, "S1": {"Vzz_1e21_V_per_m2": 17.6, "asymmetry": 0.27, "isotope": "33S", "quadrupole_coupling_size_MHz": 29.6, "highest_NQR_line_MHz": 15.0}, "S2": {"Vzz_1e21_V_per_m2": 17.5, "asymmetry": 0.23, "isotope": "33S", "quadrupole_coupling_size_MHz": 29.4, "highest_NQR_line_MHz": 14.8}}}, "ground_state": {"method": "r²SCAN+rVV10", "program": "dft", "energy_above_hull_meV_per_atom": 193, "magnetic_order": "none"}, "notes_on_the_results": {"notes": ["By Löwdin's projections, N's p orbital along the axis of Vzz holds 1.60 electrons, and the two across it 1.17 each on average. These counts move charge from anions to cations, so they compare only between sites with like neighbours, and to about 0.03 electron. In our tests such counts followed large changes of a gradient, but not always those of about 10%.", "Where the asymmetry is near 1, Vzz's sign and axis say little."]}, "run_times": {"this_property": ["r²SCAN+rVV10 single point with electric field gradients (73 atoms, 60 k-points): 33 s on 16 vCPUs (AMD EPYC).", "r²SCAN+rVV10 single point (73 atoms, 60 k-points): 62 s on 16 vCPUs (AMD EPYC).", "Together these used 25 vCPU-minutes."]}}